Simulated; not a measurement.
{"formula": "CsAgZrS3", "space_group": "P2_1/m", "property": "Bader charges", "method": {"name": "r²SCAN+rVV10, with Bader's analysis of the density", "program": "our DFT code", "known_error": "In our tests on over 100 crystals, our DFT code's and VASP's mean charges of an element differed by 0.01 e in the median, and by about 0.3 e at most, in perchlorates, where our DFT code's match a calculation with all the electrons."}, "notes": ["Sites are numbered by element in the order of the structure's list, and are given only where an element's atoms differ by 0.05 e or more.", "A Bader charge is not an oxidation state: in a salt it's usually smaller, and in an alloy it also counts how the atoms share the space.", "Our own script averages the atoms' charges, and gives any maximum of the density on a bond between two like atoms of a non-metal or metalloid to those atoms.", "The remaining notes are on the crystal's structure and ground state.", "r²SCAN+rVV10 puts Cu's and Ag's filled d levels too high, so such a compound's gap is typically 0.6 to 1.1 eV too narrow, and can close."], "values": {"mean_charges_e": {"Cs": 0.82, "Ag": 0.28, "Zr": 2.18, "S": -1.09}, "charges_of_unlike_sites_e": {"S1": -1.11, "S2": -1.21, "S3": -0.97}, "mean_basin_volumes_Å3": {"Cs": 35.7, "Ag": 18.5, "Zr": 12.6, "S": 28.7}}, "structure": {"cell": {"a": 8.736, "b": 3.873, "c": 9.875, "beta": 112.92}, "sites": [["Cs", "2e", 0.2464, 0.25, 0.2728], ["Ag", "2e", 0.0703, 0.25, 0.6083], ["Zr", "2e", 0.6859, 0.25, 0.1526], ["S", "2e", 0.1284, 0.25, 0.876], ["S", "2e", 0.5244, 0.25, 0.8671], ["S", "2e", 0.7503, 0.25, 0.4246]], "relaxed_in": "r²SCAN+rVV10", "starting_structure": "a calculated one from the Alexandria database"}, "ground_state": {"method": "r²SCAN+rVV10", "program": "our DFT code", "energy_above_hull_meV_per_atom": 0, "magnetic_order": "none"}, "run_times": {"this_property": ["Our DFT code, r²SCAN+rVV10 single point with Bader charges (12 atoms, 120 k-points): 12 s on 16 vCPUs (Intel Xeon)."]}}